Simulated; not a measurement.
{"formula": "Sc3Au2", "space_group": "P4/mbm", "property": "magnetic moments under pressure", "method": {"name": "r²SCAN, from cells of slightly less and more volume with the shape and atoms relaxed, at 0 K", "program": "dft", "known_error": "In our tests of r²SCAN on three strongly magnetic metals, the net moment's fall with pressure was within 12% of the measured one in two of them, but three times too small in YFe₂, and in 29 crystals whose d ln m/d ln V was 1 or more, another meta-GGA found no magnetic order in half, and typically differed by a factor of two in the rest."}, "notes": ["The values leave out spin–orbit coupling."], "caution": "The crystal's structure or ground state is in some doubt; see the notes after the results.", "structure": {"cell": {"a": 7.779, "c": 3.444}, "sites": [["Sc", "2a", 0, 0, 0], ["Sc", "4h", 0.1614, 0.6614, 0.5], ["Au", "4g", 0.3632, 0.8632, 0]], "relaxed_in": "r²SCAN", "starting_structure": "a calculated one from the Alexandria database"}, "values": {"log_moment_slope_with_log_volume": -1.48, "hydrostatic_bulk_modulus_GPa": 98.7}, "ground_state": {"method": "r²SCAN", "program": "dft", "energy_above_hull_meV_per_atom": 57, "magnetic_order": "antiferromagnetic"}, "notes_on_the_results": {"notes": ["With 2% less and more volume (steps of 0.02 in ln V), and the shape and atoms relaxed, in the same magnetic order, the pressure changes by +2.06 and −1.89 GPa, which is a bulk modulus of 98.7 GPa. Each 1% of volume changes a by 0.29% and c by 0.43%.", "The integral of the spin density's size, which is 0.13 μB per atom, changes by +2.89% when squeezed and by −3.01% when stretched, so d ln m/d ln V is −1.48.", "The remaining notes are on the crystal's structure and ground state.", "DFT often gives a metal weak moments that the real one lacks, so this one's may not be real."]}, "run_times": {"this_property": ["r²SCAN relaxation in a fixed cell, 7 runs (10 atoms, 448 k-points, spin-polarised): from 19 s to 3.0 min (both of those: 2 steps) on 16 vCPUs, summing to 6.3 min."]}}